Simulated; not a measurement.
{"formula": "VPt4", "space_group": "I4/m", "property": "Bader charges", "method": {"name": "r²SCAN, with Bader's analysis of the density", "program": "our DFT code", "known_error": "In our tests on over 100 crystals, our DFT code's and VASP's mean charges of an element differed by 0.01 e in the median, and by about 0.3 e at most, in perchlorates, where our DFT code's match a calculation with all the electrons."}, "notes": ["A Bader charge is not an oxidation state: in a salt it's usually smaller, and in an alloy it also counts how the atoms share the space.", "Our own script averages the atoms' charges, and gives any maximum of the density on a bond between two like atoms of a non-metal or metalloid to those atoms.", "Electrons between the atoms, as in an electride, count as an atom's unless the density has a maximum there.", "The values leave out spin–orbit coupling.", "The remaining notes are on the crystal's structure and ground state.", "r²SCAN can give a metal moments that are too large, or that the real one lacks, and can choose the wrong order."], "caution": "The crystal's structure or ground state is in some doubt; see the notes after the results.", "structure": {"cell": {"a": 6.188, "c": 3.874}, "sites": [["V", "2a", 0, 0, 0], ["Pt", "8h", 0.2047, 0.3978, 0]], "relaxed_in": "r²SCAN", "starting_structure": "a calculated one from the Alexandria database"}, "values": {"mean_charges_e": {"V": 1.43, "Pt": -0.36}, "mean_basin_volumes_Å3": {"V": 9.1, "Pt": 16.3}}, "ground_state": {"method": "r²SCAN", "program": "our DFT code", "energy_above_hull_meV_per_atom": 51, "magnetic_order": "antiferromagnetic"}, "notes_on_the_results": {"notes": ["The remaining notes are on the crystal's structure and ground state.", "A further run with spin–orbit coupling ended with markedly other moments than the ground state's, which may or may not be the coupling's doing."]}, "run_times": {"this_property": ["Our DFT code, r²SCAN single point with Bader charges, 2 runs (10 atoms, 648 k-points, spin-polarised): 22 to 28 s each on 16 vCPUs (AMD EPYC)."]}}